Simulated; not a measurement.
{"subject": "Diffusion of one Ir adatom at an A step (with a square microfacet), with Co in every second site of its edge, of Ir(111)", "series": ["Ir adatoms at an A step (with a square microfacet) of Ir(111), with a solute in its edge, in which the solute changes"], "substrate": "The cell has Co₂Ir₇₈ and one adatom, in 10.83 × 11.17 Å at 90°, and is 24.3 Å high. It was cut from the fcc crystal (a = 3.830 Å in PBEsol), with close-packed rows along x, and its lowest 40 atoms are held. The slab is the vicinal (3 2 2) face, whose straight steps have no kinks and lie only four or five rows apart. The added element's arrangement is a chosen model, and wasn't compared with others, such as mixed, clustered or misfitted ones. In PBEsol the slab's moments of over 0.3 μB are of both signs. The clean slab was relaxed in each semilocal method, also from one random shake, which found nothing lower by over 0.02 eV. No other reconstruction was tried, whatever the real face does.", "method": {"PBEsol": "Plane-wave PAW in the DFT code, with a cutoff of 420 eV (the middle of a smooth one), 3 × 3 k-points centred on Γ, Gaussian smearing of 0.15 eV extrapolated to zero, and a dipole correction. Spin is collinear, with a free moment. Each site and saddle is converged to 0.03 eV/Å on DFT's own forces, and each saddle's DFT curvature along its path is negative or nearly zero, unless a doubt says otherwise. Forces had an SCF tolerance of 1e-6 eV an atom, which is looser than the default. Each energy had the default, and the program's search for lower electronic states. In a magnetic slab that search keeps the order of the slab's moments.", "r²SCAN+rVV10": "Converged in the same way at its own lattice constant (+0.1%), with a cutoff of 570 eV. Its points began at PBEsol's, and it had no search of its own for other sites or paths.", "RPBE": "Converged in the same way at its own lattice constant (+1.5%), with a cutoff of 420 eV. Its points began at PBEsol's, and it had no search of its own for other sites or paths.", "search": "The learned potential PET-OMat-S v1.0.0 and then PET-OMAD-S v1.0.0, corrected to this case's 104 PBEsol points, proposed the structures. From 39 unlike places it found 19 sites and traced 13 paths between sites, and 6 exchanges with one surface atom, of which DFT followed the lowest if it came within about 0.6 eV of the hops. Every energy here is DFT's, but which sites a saddle joins, and the stability of each point in other directions, rest on that corrected potential.", "left_out": "The energies have no zero-point or thermal part, and no spin–orbit coupling. The cell is neutral, and the surface has no defects but those named."}, "known_errors": ["Against 5 measured barriers along steps, r²SCAN+rVV10's median error is 35% (0.27 eV), and against 10 measured Ehrlich–Schwoebel barriers it is 0.15 eV (120% of their mean size), with 0.68 eV the worst. PBEsol's are 39% and 136%, and RPBE's 30% and 98%. Always guessing the median measured value would err by 18% and 0.05 eV (44%), so both miss our marks. It was noticed afterwards that one measured descent probably counts from a trap at the step's brink. Counted so, r²SCAN+rVV10's median error falls to 0.10 eV (85%), which still misses. Real steps have kinks, at which descent can be easier. On flat faces, mostly of metals, r²SCAN+rVV10's barriers have a median error of 26% against 87 measurements, which misses our mark of 20%.", "Against 26 measured adsorption energies of metal atoms, nearly all on metals, r²SCAN+rVV10's median error is 26% (0.53 eV; always guessing the measured median gives 15%), and it binds too strongly in 21. That misses our mark of 10%.", "A harder search from other starts, begun on another potential, was made for 7 random cases of this sort (1 slower one had not ended, and may do worse). It changed none of 27 barriers by over 0.03 eV, and 1 more had a value in only one of the searches. Rearranged structures are only met by chance, and it met one over 0.1 eV below the usual search's lowest in none of those cases.", "In 4 random cases at steps, one more layer with a finer k-mesh and more vacuum changed barriers by a mean of 0.02 eV (4% of their mean size) and at most 0.05 eV, and adsorption energies by a mean of 0.01 eV (1% or less of their mean size) and at most 0.01 eV. It changed one case's Ehrlich–Schwoebel barriers by more, from +0.09 to -0.06 eV by a hop, and from -0.07 to -0.16 by exchange. Wider terraces weren't tried. "], "meanings": "An adsorption energy is from the clean slab and the free atom, and is negative where the atom binds. The terrace's hop runs along the step, between the first and second rows behind the edge's own. A barrier for descending counts from the lowest site at the brink, or from the terrace's if the brink has none. An Ehrlich–Schwoebel barrier is the descent's saddle less that of the terrace's hop. In an exchange the adatom takes the place of an atom of the edge, and pushes it out to the step's foot. Exchange on the terrace and along the foot isn't covered, though on some (100) faces it is the terrace's easier move.", "doubts": ["Some of these results are doubtful; see the notes after them."], "energies_eV": {"barrier for hopping on the terrace": {"RPBE": 0.43}, "barrier for hopping along the step's foot": {"PBEsol": 1.467, "r²SCAN+rVV10": 1.454, "RPBE": 1.325}, "barrier for descending by a hop": {"PBEsol": 0.758, "r²SCAN+rVV10": 0.854, "RPBE": 0.69}, "Ehrlich–Schwoebel barrier, by a hop": {"PBEsol": 0.008, "r²SCAN+rVV10": 0.133, "RPBE": -0.035}, "barrier for descending by exchange": {"PBEsol": 0.134, "r²SCAN+rVV10": 0.182, "RPBE": 0.221}, "Ehrlich–Schwoebel barrier, by exchange": {"PBEsol": -0.616, "r²SCAN+rVV10": -0.539, "RPBE": -0.504}, "energy at the step's foot, from the terrace": {"PBEsol": -1.478, "r²SCAN+rVV10": -1.466, "RPBE": -1.218}, "adsorption energy at the step's foot": {"PBEsol": -7.719, "r²SCAN+rVV10": -7.037, "RPBE": -6.056}, "adsorption energy in the rearranged structure": {"PBEsol": -8.383}}, "agreement_between_methods": ["The barrier for hopping along the step's foot spans 0.142 eV among these 3 methods, or 10% of their mean size.", "They disagree on the sign of the Ehrlich–Schwoebel barrier, by a hop.", "The adsorption energy at the step's foot spans 1.663 eV among these 3 methods, or 24% of their mean size.", "Of descent by a hop and descent by exchange, descent by exchange is lower in PBEsol, r²SCAN+rVV10 and RPBE."], "rates_per_second": {"about": "At 25, 100, 250 and 400 °C, for crossing one copy of that saddle from the site that its barrier counts from, by transition-state theory with no tunnelling or recrossing. Every method takes PBEsol's prefactors, which treat the adatom alone, on a held slab, as a quantum harmonic oscillator. The prefactors haven't been checked against measurements, and an error of 0.1 eV in a barrier changes a rate 49-fold at 25 °C and 5.6-fold at 400 °C.", "hopping on the terrace": {"prefactor": "2.7e12, 2.7e12, 2.7e12, 2.7e12 (from vibrations of 2.9, 3.1 and 4.7 THz at the site, and 3.2 and 4.9 THz across the saddle)", "PBEsol": "2.8e4, 1.1e6, 7.6e7, 7.8e8", "r²SCAN+rVV10": "6.0e4, 2.1e6, 1.2e8, 1.1e9", "RPBE": "1.5e5, 4.3e6, 2.0e8, 1.6e9", "fastest_over_slowest": "5.3, 3.8, 2.6, 2.1"}, "hopping along the step's foot": {"prefactor": "5.0e12, 5.0e12, 4.9e12, 4.9e12 (from vibrations of 2.8, 3.4 and 4.7 THz at the site, and 1.9 and 4.9 THz across the saddle)", "PBEsol": "7.9e-13, 7.6e-8, 3.6e-2, 5.1e1", "r²SCAN+rVV10": "1.3e-12, 1.1e-7, 4.9e-2, 6.4e1", "RPBE": "2.0e-10, 6.3e-6, 8.5e-1, 5.9e2", "fastest_over_slowest": "2.5e2, 83, 23, 12"}, "descending by a hop": {"prefactor": "2.1e12, 2.1e12, 2.1e12, 2.1e12 (from vibrations of 2.6, 2.8 and 5.0 THz at the site, and 3.5 and 5.0 THz across the saddle)", "PBEsol": "3.2e-1, 1.2e2, 1.0e5, 4.4e6", "r²SCAN+rVV10": "7.7e-3, 6.1e0, 1.2e4, 8.4e5", "RPBE": "4.5e0, 1.0e3, 4.7e5, 1.4e7", "fastest_over_slowest": "5.9e2, 1.6e2, 38, 17"}, "descending by exchange": {"prefactor": "2.7e12, 2.7e12, 2.7e12, 2.7e12 (assumed to be that for hopping on the terrace, so these rates may be tenfold off or more)", "note": "The barrier is under 3 kT from 250 °C in PBEsol. The motion is then no longer by separate hops, and the rate is only a scale.", "PBEsol": "1.5e10, 4.2e10, 1.4e11, 2.7e11", "r²SCAN+rVV10": "2.3e9, 9.5e9, 4.8e10, 1.2e11", "RPBE": "5.0e8, 2.8e9, 2.0e10, 6.0e10", "fastest_over_slowest": "30, 15, 6.9, 4.5"}}, "sites_and_saddles_in_PBEsol": {"terrace site": {"nearest_neighbours_A": "2 Ir at 2.42, 1 Ir at 2.43", "distance_beyond_the_edge's_row_A": -2.91, "height_over_the_edge's_row_A": 1.77, "most_displaced_atom_of_the_slab": "Ir, by 0.23 Å", "adatom's_Bader_charge_e": -0.09, "adatom's_Hirshfeld_moment_muB_along_the_top_layer's": 0.0, "change_in_the_work_function_eV": -0.33, "atoms_around_the_adatom_A": "Ir 0.00 0.00 0.00; Ir -1.54 -1.14 -1.48; Ir 1.54 -1.14 -1.48; Ir 0.00 1.45 -1.95; Ir 0.00 -3.22 -1.14; Ir -2.72 1.27 -1.98; Ir 2.72 1.27 -1.98; Ir 0.00 -0.69 -3.78"}, "saddle on the terrace": {"nearest_neighbours_A": "2 Ir at 2.39", "distance_beyond_the_edge's_row_A": -3.35, "height_over_the_edge's_row_A": 1.93, "most_displaced_atom_of_the_slab": "Ir, by 0.22 Å", "adatom's_Bader_charge_e": -0.08, "adatom's_Hirshfeld_moment_muB_along_the_top_layer's": 0.3, "change_in_the_work_function_eV": -0.36, "adatom's_rough_share_of_the_motion_along_the_path": 0.93, "atoms_around_the_adatom_A": "Ir 0.00 0.00 0.00; Ir -0.76 -1.64 -1.56; Ir 0.80 0.94 -2.05; Ir -1.94 0.79 -1.99; Ir 2.08 -1.46 -1.58; Ir 0.76 -3.70 -1.23; Ir -3.37 -1.49 -1.62; Ir -0.62 3.14 -2.53; Ir 0.74 -1.15 -3.89; Ir 3.48 0.81 -2.06"}, "site at the brink": {"energy_over_the_terrace_site_eV": -0.277, "nearest_neighbours_A": "1 Co at 2.32, 1 Ir at 2.40, 1 Ir at 2.45", "distance_beyond_the_edge's_row_A": -0.49, "height_over_the_edge's_row_A": 1.74, "most_displaced_atom_of_the_slab": "Co, by 0.25 Å", "adatom's_Bader_charge_e": -0.2, "adatom's_Hirshfeld_moment_muB_along_the_top_layer's": 0.68, "change_in_the_work_function_eV": -0.32, "atoms_around_the_adatom_A": "Ir 0.00 0.00 0.00; Co 1.37 -0.94 -1.62; Ir -1.62 -0.88 -1.55; Ir -0.17 1.47 -1.96; Ir 2.55 1.37 -2.00; Ir -2.92 1.37 -2.01; Ir -0.17 -0.65 -3.77"}, "saddle of the descent by a hop": {"energy_over_the_terrace_site_eV": 0.481, "nearest_neighbours_A": "1 Co at 2.23, 1 Ir at 2.31", "distance_beyond_the_edge's_row_A": 0.85, "height_over_the_edge's_row_A": 1.5, "most_displaced_atom_of_the_slab": "Co, by 0.18 Å", "adatom's_Bader_charge_e": -0.18, "adatom's_Hirshfeld_moment_muB_along_the_top_layer's": -0.78, "change_in_the_work_function_eV": -0.19, "adatom's_rough_share_of_the_motion_along_the_path": 0.97, "atoms_around_the_adatom_A": "Ir 0.00 0.00 0.00; Co 1.38 0.55 -1.66; Ir -1.63 0.51 -1.56; Ir -0.13 2.71 -2.02; Ir 1.21 -1.57 -3.30; Ir -0.14 0.70 -3.80; Ir -1.51 -1.58 -3.29"}, "saddle of the descent by exchange": {"energy_over_the_terrace_site_eV": -0.143, "nearest_neighbours_A": "1 Co at 2.24, 1 Ir at 2.44, 1 Ir at 2.47", "distance_beyond_the_edge's_row_A": -0.43, "height_over_the_edge's_row_A": 1.36, "most_displaced_atom_of_the_slab": "Co, by 1.01 Å, with its neighbours 1 Ir at 2.24, 1 Ir at 2.35, 1 Ir at 2.36, 1 Ir at 2.51 Å", "adatom's_Bader_charge_e": -0.2, "adatom's_Hirshfeld_moment_muB_along_the_top_layer's": 0.56, "change_in_the_work_function_eV": -0.11, "adatom's_rough_share_of_the_motion_along_the_path": 0.43, "atoms_around_the_adatom_A": "Ir 0.00 0.00 0.00; Co -1.25 -1.42 -1.20; Ir 0.75 1.63 -1.64; Ir 2.08 -0.64 -1.19; Ir -1.95 1.49 -1.58; Ir 0.74 -0.51 -3.42; Ir -3.47 -0.68 -1.22; Ir -1.96 -0.49 -3.42; Ir 3.49 1.51 -1.65; Ir -0.58 -2.86 -2.95"}, "site at the step's foot": {"energy_over_the_terrace_site_eV": -1.478, "nearest_neighbours_A": "1 Ir at 2.50, 1 Ir at 2.52, 1 Ir at 2.53, 1 Co at 2.55, 1 Ir at 2.75", "distance_beyond_the_edge's_row_A": 2.2, "height_over_the_edge's_row_A": -0.01, "most_displaced_atom_of_the_slab": "Ir, by 0.09 Å", "adatom's_Bader_charge_e": -0.12, "adatom's_Hirshfeld_moment_muB_along_the_top_layer's": -0.28, "change_in_the_work_function_eV": -0.1, "atoms_around_the_adatom_A": "Ir 0.00 0.00 0.00; Ir 1.39 0.05 -2.08; Ir -1.32 2.10 -0.41; Ir -1.42 0.03 -2.09; Co 1.33 2.12 -0.47; Ir -0.02 -2.20 -1.64; Ir -0.01 2.36 -2.64; Ir 2.71 -2.25 -1.72; Ir -2.74 -2.25 -1.72"}, "saddle along the step's foot": {"energy_over_the_terrace_site_eV": -0.011, "nearest_neighbours_A": "1 Ir at 2.38, 1 Ir at 2.57, 1 Co at 2.73, 1 Ir at 2.76", "distance_beyond_the_edge's_row_A": 2.84, "height_over_the_edge's_row_A": -0.13, "most_displaced_atom_of_the_slab": "Co, by 0.17 Å", "adatom's_Bader_charge_e": -0.11, "adatom's_Hirshfeld_moment_muB_along_the_top_layer's": -0.33, "change_in_the_work_function_eV": -0.13, "adatom's_rough_share_of_the_motion_along_the_path": 0.96, "atoms_around_the_adatom_A": "Ir 0.00 0.00 0.00; Ir 0.24 0.77 -2.24; Ir -1.15 -1.59 -1.65; Co 0.21 2.68 -0.49; Ir 1.57 -1.57 -1.64; Ir -2.49 0.69 -2.07; Ir 2.96 0.70 -2.09; Ir -2.47 2.78 -0.42; Ir 2.94 2.78 -0.43; Ir 0.23 -3.93 -1.25; Ir -1.13 3.00 -2.62"}, "rearranged structure": {"energy_over_the_terrace_site_eV": -2.142, "nearest_neighbours_A": "1 Co at 2.53, 2 Ir at 2.63, 1 Ir at 2.65, 2 Ir at 2.66, 1 Ir at 2.68, 1 Ir at 2.69", "distance_beyond_the_edge's_row_A": 0.06, "height_over_the_edge's_row_A": 0.02, "most_displaced_atom_of_the_slab": "Co, by 2.63 Å, with its neighbours 2 Ir at 2.43, 1 Ir at 2.52, 1 Ir at 2.53, 1 Ir at 2.70 Å", "adatom's_Bader_charge_e": -0.15, "adatom's_Hirshfeld_moment_muB_along_the_top_layer's": 0.09, "change_in_the_work_function_eV": -0.09, "atoms_around_the_adatom_A": "Ir 0.00 0.00 0.00; Co 1.35 -2.12 0.32; Ir -1.36 0.24 -2.23; Ir 1.36 0.25 -2.24; Ir 1.36 2.24 -0.41; Ir -0.05 -2.07 -1.67; Ir -1.36 2.25 -0.41; Ir 2.68 0.00 -0.01; Ir -2.69 0.05 -0.02; Ir 0.00 2.57 -2.70; Ir -2.72 -2.07 -1.68; Ir 2.76 -2.07 -1.66"}}, "clean_surface": {"work_function_eV": {"PBEsol": 5.34, "r²SCAN+rVV10": 5.32, "RPBE": 5.06}, "largest_Hirshfeld_moment_of_an_atom_muB": {"PBEsol": 1.6, "r²SCAN+rVV10": 2.09, "RPBE": 1.84}}, "free_atom": {"moment_muB": {"PBEsol": 3.0, "r²SCAN+rVV10": 3.0, "RPBE": 3.0}}, "notes_on_the_results": {"doubts": ["The search met a structure in which the atom has gone beneath the surface, or displaced or reacted with its atoms, and which is 0.66 eV lower in PBEsol. So any barriers are those of a metastable adatom, and the barrier to that structure, which wasn't calculated, may be lower."]}, "run_times": ["r²SCAN+rVV10 relaxation of a bulk metal in the DFT code (1 atoms): 12 s on 8 vCPUs (AMD EPYC).", "r²SCAN+rVV10 relaxation of a clean slab (80 atoms): 8,644 s on 16 vCPUs (Intel Xeon).", "PBEsol relaxation of a bulk metal in the DFT code (1 atoms): 8 s on 8 vCPUs (AMD EPYC).", "PBEsol relaxation of a clean slab, 2 runs (80 atoms): 155 to 890 s each on 16 vCPUs (AMD EPYC, Intel Xeon).", "search for sites and paths on the learned potential PET-OMat-S v1.0.0 (81 atoms): 395 s on 8 vCPUs (AMD EPYC).", "PBEsol single points that steer the search in the DFT code, 19 runs (81 atoms): 216 to 1,248 s each on 16 vCPUs (AMD EPYC, Intel Xeon).", "search for sites and paths on the learned potential PET-OMAD-S v1.0.0, corrected to the DFT points so far, 6 runs (81 atoms): 149 to 315 s each on 16 vCPUs (AMD EPYC, Intel Xeon).", "PBEsol points that settle a minimum, and its search for lower states, in the DFT code, 10 runs (81 atoms): 517 to 1,389 s each on 16 vCPUs (AMD EPYC, AMD EPYC 9R45, Intel Xeon).", "PBEsol points that settle a saddle, and its search for lower states, in the DFT code, 11 runs (81 atoms): 791 to 5,209 s each on 16 vCPUs (AMD EPYC, AMD EPYC 9755, Intel Xeon).", "search for sites and paths on the learned potential PET-OMAD-S v1.0.0, corrected to the DFT points so far, 3 runs (81 atoms): 244 to 365 s each on 8 vCPUs (AMD EPYC).", "PBEsol single point of a clean slab, with the search for lower states, in the DFT code (80 atoms): 601 s on 16 vCPUs (AMD EPYC).", "PBEsol states of a free atom in the DFT code (1 atoms): 30 s on 8 vCPUs (AMD EPYC).", "PBEsol single points for the adatom's vibrations in the DFT code, 6 runs (81 atoms): 389 to 1,078 s each on 16 vCPUs (AMD EPYC, AMD EPYC 9755, AMD EPYC 9R45, Intel Xeon 6975P-C).", "r²SCAN+rVV10 single point of a clean slab, with the search for lower states, in the DFT code (80 atoms): 5,968 s on 16 vCPUs (Intel Xeon).", "r²SCAN+rVV10 states of a free atom in the DFT code (1 atoms): 242 s on 8 vCPUs (AMD EPYC).", "r²SCAN+rVV10 points that settle a minimum, and its search for lower states, in the DFT code, 3 runs (81 atoms): 3,926 to 6,927 s each on 16 vCPUs (Intel Xeon).", "r²SCAN+rVV10 points that settle a saddle, and its search for lower states, in the DFT code, 7 runs (81 atoms): 2,963 to 7,400 s each on 16 vCPUs (AMD EPYC, AMD EPYC 9755, Intel Xeon).", "r²SCAN+rVV10 points that settle a saddle, and its search for lower states, in the DFT code, 2 runs (81 atoms): 166 to 258 s each on one H100.", "RPBE relaxation of a bulk metal in the DFT code (1 atoms): 9 s on 8 vCPUs (AMD EPYC).", "RPBE relaxation of a clean slab, 2 runs (80 atoms): 181 to 536 s each on 16 vCPUs (AMD EPYC).", "RPBE single point of a clean slab, with the search for lower states, in the DFT code (80 atoms): 761 s on 16 vCPUs (AMD EPYC).", "RPBE states of a free atom in the DFT code (1 atoms): 49 s on 8 vCPUs (AMD EPYC).", "RPBE points that settle a minimum, and its search for lower states, in the DFT code, 3 runs (81 atoms): 545 to 1,088 s each on 16 vCPUs (AMD EPYC, Intel Xeon).", "RPBE points that settle a saddle, and its search for lower states, in the DFT code, 8 runs (81 atoms): 809 to 3,093 s each on 16 vCPUs (AMD EPYC, AMD EPYC 9755, AMD EPYC 9R45, Intel Xeon, Intel Xeon 6975P-C).", "PBEsol single points for the adatom's vibrations in the DFT code, 2 runs (81 atoms): 45 to 46 s each on one H100.", "r²SCAN+rVV10 points that settle a minimum, and its search for lower states, in the DFT code, 3 runs (81 atoms): 105 to 139 s each on one H100.", "RPBE points that settle a saddle, and its search for lower states, in the DFT code (81 atoms): 59 s on one H100.", "RPBE points that settle a minimum, and its search for lower states, in the DFT code, 3 runs (81 atoms): 52 to 156 s each on one H100."]}